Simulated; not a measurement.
{"formula": "FeGeSbO6", "space_group": "P4_2nm", "property": "Mössbauer parameters", "of": {"nucleus": "121Sb"}, "method": {"name": "r²SCAN", "program": "dft", "known_error": "In our tests its isomer shifts missed 16 measured ones by 0.5 mm/s on average, and its quadrupole couplings missed 83 measured ones of various elements, three of them Sb's, by 10% in the median."}, "notes": ["Those differ slightly, which adds to the error of any difference between the runs, and can by itself fail a check.", "The parameters are for atoms at rest. Velocities are for the γ ray of 37.13 keV. They are calculated without the U, on the structure and in the magnetic order that r²SCAN+U gave. The coupling is eQVzz, for the ground level's tabulated quadrupole moment Q of −543 mb (Stone, IAEA, INDC(NDS)-0833, 2021).", "The hyperfine field rests on the calculated magnetic order, leaves out its orbital and dipolar parts, and isn't given as a value. At Sb in Pd₂MnSb it was 15% too large (Phys. Rev. C 13, OSTI 7362589).", "The isomer shift is against InSb, from the density at the nucleus by a straight line that is fitted to the measured shifts of 16 sites. In our tests that line put InSb itself at +0.47 mm/s, and not at zero. How well it ranks similar crystals hasn't been tested.", "Spin–orbit coupling is left out, which can move the gradients at and beside Sb. In our tests it moved some heavy elements' by next to nothing, and Bi's in Bi₂Se₃ by over half.", "The gradients are those of the magnetic state, whose order, uneven filling of the orbitals or slight distortion can give a site a gradient or an asymmetry that the structure's symmetry forbids.", "The remaining notes are on the crystal's structure and ground state.", "In our tests on oxides, the gap in r²SCAN with a U missed measured ones by 0.5 eV on average, and was about as often too wide as too narrow.", "r²SCAN+U can choose the wrong magnetic order, or give one to a crystal that really has none."], "structure": {"cell": {"a": 4.569, "c": 9.025}, "sites": [["Fe", "2a", 0, 0, 0], ["Ge", "2a", 0, 0, 0.3323], ["Sb", "2a", 0, 0, 0.6668], ["O", "4c", 0.1918, 0.1918, 0.1741], ["O", "4c", 0.1893, 0.1893, 0.4936], ["O", "4c", 0.2037, 0.2037, 0.8306]], "relaxed_in": "r²SCAN+U (U = 2.5 eV on Fe)", "starting_structure": "a guess, made by putting other elements into another crystal's structure, and relaxing or resizing it with learned potentials"}, "values": {"sites": {"Sb": {"isomer_shift_mm_per_s": 8.2, "quadrupole_coupling_mm_per_s": 2.21, "Vzz_1e21_V_per_m2": -5.05, "asymmetry": 0.1, "Vzz_axis": "along c", "contact_hyperfine_field_T": null}}}, "ground_state": {"method": "r²SCAN+U", "program": "dft", "energy_above_hull_meV_per_atom": 8, "magnetic_order": "antiferromagnetic"}, "notes_on_the_results": {"notes": ["At Sb the calculation gives a contact hyperfine field of size 3.0 T.", "By Löwdin's projections, Sb's valence shell holds 0.98 s and 1.74 p electrons, of which the p orbital along the axis of Vzz holds 0.58 electrons, and the two across it 0.58 each on average. These counts move charge from anions to cations, so they compare only between sites with like neighbours, and to about 0.03 electron. In our tests an imbalance of under 0.2 electron followed the gradient poorly. In a few test crystals an s electron was worth about −19 mm/s of shift, and a p electron +1."]}, "run_times": {"this_property": ["r²SCAN single point, 2 runs (36 atoms, spin-polarised): 14 s (24 k-points) and 34 s (108 k-points) on 16 vCPUs (AMD EPYC).", "r²SCAN single point with electric field gradients (36 atoms, 108 k-points, spin-polarised): 69 s on 16 vCPUs (AMD EPYC).", "r²SCAN single point (36 atoms, 108 k-points, spin-polarised): 71 s on 16 vCPUs (AMD EPYC).", "Together these used 50 vCPU-minutes."]}}